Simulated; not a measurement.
{"formula": "Pd6AlSe2", "space_group": "I4mm", "property": "relaxed structure and formation energy", "method": {"name": "r²SCAN", "program": "dft", "known_error": "On compounds other than oxides and halides in our tests, it missed measured formation enthalpies by 0.06 eV per atom and volumes by 1.6% on average. Its competing phases and elements may have used any of our builds. Put on one zero, their energies agreed within 0.13 meV per atom in nine of ten, but about one magnetic run in fifty ended in another state."}, "notes": ["A learned potential took the relaxation's first steps, and DFT finished it. No distortion of lower symmetry was looked for, except any that an order of spins or orbitals brings, so the crystal may be unstable against one.", "The hull is built from a list of measured and predicted phases of these elements, in the same method. Most of those were relaxed by a learned potential and then loosely by DFT, which in a few left the potential's cell as it was.", "In our tests the cohesive energies of 22 transition metals missed by 0.4 eV per atom on average, and a compound carries its elements' errors in proportion.", "The states at the Fermi level are averaged over about 0.1 eV.", "A label such as Pd1 counts that element's sites, in the structure's order.", "The formation energy is relative to fcc Pd (ferromagnetic in r²SCAN, unlike the real metal; the moments lower that metal by about 10 meV per Pd atom), fcc Al and trigonal Se.", "Our list of phases has no other structure of this formula, so none was compared."], "values": {"formation_energy_eV_per_atom": -0.446, "energy_above_hull_meV_per_atom": 28, "cohesive_energy_eV_per_atom": 4.14, "band_gap_eV": 0.0, "states_at_fermi_level_per_eV_per_atom": 0.45, "unenhanced_sommerfeld_coefficient_mJ_per_K2_per_mol_of_atoms": 1.07, "density_g_per_cm3": 8.96, "volume_Å3_per_atom": 16.96, "magnetic_order": "none", "dimensions_of_bonding": 3, "is_polar": true, "nearest_neighbours_Å": {"Pd–Se": 2.42, "Pd–Al": 2.7, "Pd–Pd": 2.72}, "neighbours": {"Pd1": "8 Pd at 2.72 Å and 4 Al at 2.78 Å [cuboctahedron]", "Pd2": "5 Se (1 at 2.42 and 4 at 2.81 Å) and 4 Pd at 2.94 Å", "Pd3": "2 Se at 2.49 Å, 6 Pd (2 at 2.72 and 4 at 2.78 Å) and 2 Al at 2.75 Å", "Pd4": "2 Se at 2.61 Å, 2 Al at 2.70 Å and 8 Pd (2 at 2.72, 4 at 2.78 and 2 at 2.94 Å)", "Al": "12 Pd (4 at 2.70, 4 at 2.75 and 4 at 2.78 Å) [cuboctahedron]", "Se1": "5 Pd (1 at 2.42 and 4 at 2.49 Å)", "Se2": "8 Pd (4 at 2.61 and 4 at 2.81 Å)"}, "shortest_distances_of_other_pairs_Å": {"Al–Al": 3.92}, "lowest_mixture_of_other_formulas": [{"formula": "Pd17Se15", "space_group": "Pm-3m", "share_of_atoms": 0.474, "formation_energy_eV_per_atom": -0.375, "structure_is_from": "the Materials Project"}, {"formula": "Pd5Al", "space_group": "Pnma", "share_of_atoms": 0.315, "formation_energy_eV_per_atom": -0.463, "structure_is_from": "the Materials Project"}, {"formula": "Pd13Al5", "space_group": "C2/m", "share_of_atoms": 0.211, "formation_energy_eV_per_atom": -0.714, "structure_is_by_analogy": true}], "energy_above_that_mixture_meV_per_atom": 28}, "structure": {"cell": {"a": 3.925, "c": 19.82}, "sites": [["Pd", "2a", 0, 0, 0], ["Pd", "2a", 0, 0, 0.2945], ["Pd", "4b", 0, 0.5, 0.0952], ["Pd", "4b", 0, 0.5, 0.4047], ["Al", "2a", 0, 0, 0.4981], ["Se", "2a", 0, 0, 0.1722], ["Se", "2a", 0, 0, 0.8176]], "relaxed_in": "r²SCAN", "before_relaxation": {"source": "a calculated one, made by putting other elements into a structure from the Materials Project or the Crystallography Open Database and relaxing it with the learned potential PET-OMat", "space_group": "I4mm", "cell": {"a": 3.958, "c": 19.969}, "sites": [["Pd", "2a", 0, 0, 0], ["Pd", "2a", 0, 0, 0.2947], ["Pd", "4b", 0, 0.5, 0.0955], ["Pd", "4b", 0, 0.5, 0.4046], ["Al", "2a", 0, 0, 0.4986], ["Se", "2a", 0, 0, 0.1723], ["Se", "2a", 0, 0, 0.8186]]}}, "notes_on_the_results": {"notes": ["Through its 5 Se, Pd2 shares edges with 8 Pd, and corners with 16 Pd (Pd–Se–Pd 128 to 161°). Through its 2 Se, Pd3 shares corners with 8 Pd (Pd–Se–Pd 68 to 128°). Through its 2 Se, Pd4 shares edges with 2 Pd, and corners with 10 Pd (Pd–Se–Pd 64 to 129°). That count leaves out Al.", "No lower state came from starting with parallel spins."]}, "run_times": {"relaxation_and_ground_state": ["The learned potential PET-MAD, first guess at the structure, which DFT may not use (9 atoms): 10 s on 4 vCPUs (AMD EPYC).", "r²SCAN single point, 5 runs (9 atoms): from 9 s (243 k-points, light settings) to 23 s (675 k-points) on 4 vCPUs (AMD EPYC), summing to 84 s.", "r²SCAN relaxation (9 atoms, 256 k-points, 5 steps): 30 s on 4 vCPUs (AMD EPYC).", "r²SCAN single point with band energies (9 atoms, 288 k-points, bands at 157 k-points): 13 s on 16 vCPUs (AMD EPYC).", "Together these used 12 vCPU-minutes."]}}